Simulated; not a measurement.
{"formula": "Tl3OsF8", "space_group": "P6_3mc", "property": "relaxed structure and formation energy", "method": {"name": "r²SCAN", "program": "our DFT code", "known_error": "On oxides and halides in our tests, it missed measured formation enthalpies by 0.07 eV per atom and volumes by 1% on average. Its competing phases and elements may have used any of our builds. Put on one zero, their energies agreed within 0.13 meV per atom in nine of ten, but about one magnetic run in fifty ended in another state."}, "notes": ["A learned potential took the relaxation's first steps, and DFT finished it. No distortion of lower symmetry was looked for, except any that an order of spins or orbitals brings, so the crystal may be unstable against one.", "The values with spin–orbit coupling rest on a further run, with no atom moved and the spins started along c. All the others leave it out. In our tests on six compounds, our DFT code and VASP differed by 0.01 eV per atom on average in the coupling's effect on the formation energy.", "The hull is built from a list of measured and predicted phases of these elements, in the same method. Most of those were relaxed by a learned potential and then loosely by DFT, which in a few left the potential's cell as it was.", "In our tests the cohesive energies of 22 transition metals missed by 0.4 eV per atom on average, and a compound carries its elements' errors in proportion.", "Without spin–orbit coupling, which lowers free atoms of Tl, Pb, Bi and Po, the cohesive energy is too high.", "A label such as F1 counts that element's sites, in the structure's order.", "The formation energy is relative to hcp Tl, hcp Os and F₂ molecules.", "Our list of phases has no other structure of this formula, so none was compared.", "Its gap is called direct or indirect in the zone of the magnetic cell, which is twice as large as the crystal's primitive cell and folds its bands.", "With spin–orbit coupling a gap in r²SCAN is usually too narrow, so it needn't be nearer the real one than the gap without.", "The magnetic orders were compared without spin–orbit coupling, which is strong on Os, and can change which is lowest.", "r²SCAN can choose the wrong magnetic order, or give one to a crystal that really has none."], "caution": "Some of these results are doubtful; see the notes after them.", "values": {"formation_energy_eV_per_atom": -1.991, "energy_above_hull_meV_per_atom": 40, "cohesive_energy_eV_per_atom": 3.77, "band_gap_eV": 0.9, "gap_is_direct": false, "least_direct_gap_eV": 0.91, "density_g_per_cm3": 7.41, "volume_Å3_per_atom": 17.85, "magnetic_order": "antiferromagnetic", "kind_of_order_is_decided_in_this_method": true, "net_moment_μB_per_formula_unit": 0.0, "formation_energy_with_spin_orbit_eV_per_atom": -1.945, "band_gap_with_spin_orbit_eV": 0.7, "dimensions_of_bonding": 3, "is_polar": true, "nearest_neighbours_Å": {"Os–F": 1.89, "Tl–F": 2.51}, "neighbours": {"Tl": "6 F at 2.51 to 2.98 Å [2 more F at 3.14 Å]", "Os": "6 F at 1.89 Å [OsF₆ octahedron]", "F1": "6 Tl (3 at 2.80 and 3 at 2.98 Å)", "F2": "3 Tl at 2.51 Å", "F3": "1 Os at 1.89 Å and 3 Tl at 2.95 Å", "F4": "1 Os at 1.89 Å"}, "shortest_distances_of_other_pairs_Å": {"Tl–Tl": 3.85}, "lowest_mixture_of_other_formulas": [{"formula": "TlOsF6", "space_group": "R-3", "share_of_atoms": 0.667, "formation_energy_eV_per_atom": -2.106, "structure_is_from": "our own calculations"}, {"formula": "TlF", "space_group": "Pbcm", "share_of_atoms": 0.333, "formation_energy_eV_per_atom": -1.882, "structure_is_from": "the Materials Project"}], "energy_above_that_mixture_meV_per_atom": 40}, "structure": {"cell": {"a": 8.192, "c": 7.37}, "sites": [["Tl", "6c", 0.1567, 0.8433, 0], ["Os", "2b", "1/3", "2/3", 0.4771], ["F", "2a", 0, 0, 0.2693], ["F", "2b", "1/3", "2/3", 0.9783], ["F", "6c", 0.2227, 0.7773, 0.6209], ["F", "6c", 0.4439, 0.5561, 0.3335]], "relaxed_in": "r²SCAN", "before_relaxation": {"source": "a calculated one from the Alexandria database", "space_group": "P6_3mc", "cell": {"a": 8.339, "c": 7.717}, "sites": [["Tl", "6c", 0.1577, 0.8423, 0], ["Os", "2b", "1/3", "2/3", 0.4826], ["F", "2a", 0, 0, 0.2847], ["F", "2b", "1/3", "2/3", 0.9848], ["F", "6c", 0.2229, 0.7771, 0.6221], ["F", "6c", 0.4432, 0.5568, 0.3429]]}}, "notes_on_the_results": {"notes": ["Through its 6 F, Tl shares faces with 2 Tl, edges with 4 Tl, and corners with 4 Tl (Tl–F–Tl 120 to 176°) and 3 Os. Through its 6 F, Os shares corners with 9 Tl.", "The relaxed crystal is itself among the listed phases, one from Alexandria.", "Its band edges weren't searched for again with spin–orbit coupling, so its gap with that may be too wide.", "Without a U, the gap in r²SCAN of a compound with moments on an open d shell can be several times too narrow."]}, "run_times": {"relaxation_and_ground_state": ["The learned potential PET-MAD, first guess at the structure, which DFT may not use (24 atoms): 9 s on 4 vCPUs (AMD EPYC).", "Our DFT code, r²SCAN single point, 3 runs (24 atoms): from 14 s (4×4×4 k-mesh, light settings) to 34 s (36 k-points, spin-polarised) on 4 vCPUs (Intel Xeon), summing to 72 s.", "Our DFT code, r²SCAN single point, 5 runs (spin-polarised): from 8 s (24 atoms, 4×4×4 k-mesh, light settings) to 38 s (48 atoms, 32 k-points, light settings) on 16 vCPUs (Intel Xeon), summing to 2.2 min.", "Our DFT code, r²SCAN relaxation, 4 runs (spin-polarised): from 21 s (24 atoms, 5×5×5 k-mesh, 2 steps) to 2.6 min (48 atoms, 108 k-points, 2 steps) on 16 vCPUs (Intel Xeon), summing to 4.2 min.", "Our DFT code, r²SCAN single point with band energies, 4 runs (48 atoms, spin-polarised): from 53 s (3×3×3 k-mesh, bands at 10 k-points) to 4.0 min (108 k-points, bands at 65 k-points) on 16 vCPUs (Intel Xeon), summing to 12 min.", "Our DFT code, r²SCAN+SOC single point with band energies (48 atoms, 3×3×3 k-mesh, bands at 10 k-points): 2.9 min on 16 vCPUs (Intel Xeon).", "Together these used 5.8 vCPU-hours."]}}